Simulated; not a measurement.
{"series": "AlBrI3*, on the clean faces of conductors", "what_changes": "the face", "about": "These values are gathered from the members' own records, and the series may have further members that aren't given here. A pair of members is compared in the methods that have both. The methods disagree on it if two put it in opposite orders, each by more than any stated margin, and it's otherwise too close to tell if one is within that margin. Signs are counted likewise. A percentage is null where the mean size is within the margin. Agreement between methods doesn't show that they're right.", "quantities": [{"quantity": "the energy of Al(solid) + HBr(g) + 3 HI(g) → AlBrI3* + 2 H2(g), in eV", "methods_and_checks": ["Plane-wave PAW DFT. rev-vdW-DF2 made the structures and vibrations, from starts that learned potentials proposed, and r²SCAN+rVV10, optB88-vdW and RPBE are single points on those structures. optB88-vdW is close kin to rev-vdW-DF2, so their agreement shows little, and RPBE has no dispersion, so it binds large fragments too weakly. A star marks what is adsorbed. Each fragment is alone in its cell on a clean face, where a film that grows is crowded and rough. Energies are electronic, with no zero-point energy unless they say so. Against 9 binding energies of H, O and small molecules on Ru, Rh and Ir, derived from measurements, the mean absolute error was 0.33 eV (29% of the mean size) in rev-vdW-DF2, 0.49 (43%) in r²SCAN+rVV10, 0.33 (29%) in optB88-vdW and 0.29 (25%) in RPBE. In rev-vdW-DF2, all of them were too strong. RPBE's error is mostly that of NH₃ and two alkanes, which it binds too weakly or not at all. In rev-vdW-DF2, 7 differences between them of over 0.2 eV (0.61 on average) were 25% off, and 100% had the right sign. So rev-vdW-DF2 missed our pass mark (0.2 eV and 25%, with differences under 50% off and 85% right in sign). Trends between faces are barely tested. No measured case had a halogen, a precursor or a large ligand, or was on Mo or a compound. In all 26 whole reactions that were checked against tabulated enthalpies (of metal halides, carbonyls and RuO₄), all four methods put the way from the gaseous precursor to the film too far uphill, by a mean 1.6 to 1.9 eV a molecule (47% to 57% of the mean size). Their spread doesn't show this error, and how it's shared among the steps is unknown."], "members": [{"member": "Al₃Sc(111)", "note": "In DFT 3 of its 6 starts didn't stay whole, and the lowest of those became AlI3* + Br*, so this minimum may be a high and short-lived one, whose energy is no guide to how strongly the face binds it.", "rev-vdW-DF2": -6.22, "r²SCAN+rVV10": -6.42, "optB88-vdW": -6.62, "RPBE": -4.71}, {"member": "Al₃Ta(110)", "note": "It is 0.43 eV higher in rev-vdW-DF2 in the lowest pose found with no bond past the usual limit. In DFT 1 of its 7 starts didn't stay whole, and the lowest of those became AlBrI2* + I*, so this minimum may be a high and short-lived one, whose energy is no guide to how strongly the face binds it.", "rev-vdW-DF2": -6.49, "r²SCAN+rVV10": -6.63, "optB88-vdW": -6.74, "RPBE": -4.85}, {"member": "Al₃Ti(110)", "rev-vdW-DF2": -5.74, "r²SCAN+rVV10": -5.94, "optB88-vdW": -6.15, "RPBE": -4.54}, {"member": "D0₂₃-ZrAl₃(110)", "note": "In DFT 1 of its 5 starts didn't stay whole, and the lowest of those became AlBrI2* + I*, so this minimum may be a high and short-lived one, whose energy is no guide to how strongly the face binds it.", "rev-vdW-DF2": -6.0, "r²SCAN+rVV10": -6.26, "optB88-vdW": -6.39, "RPBE": -4.79}, {"member": "γ-TiAl(110)", "rev-vdW-DF2": -5.94, "r²SCAN+rVV10": -6.11, "optB88-vdW": -6.13, "RPBE": -4.12}], "agreement": {"margin": 0.05, "all methods but RPBE": {"on_each_member's_sign": {"agree": 5, "disagree": 0}, "on_each_pair's_order": {"agree": 9, "disagree": 0, "too_close_to_tell": 1}}, "all methods": {"on_each_member's_sign": {"agree": 5, "disagree": 0}, "on_each_pair's_order": {"agree": 8, "disagree": 2}}, "r²SCAN+rVV10 against rev-vdW-DF2": {"on_each_member's_sign": {"agree": 5, "disagree": 0}, "on_each_pair's_order": {"agree": 10, "disagree": 0}, "mean_difference": -0.194, "mean_absolute_difference_as_percent_of_the_mean_size": 3.2, "mean_absolute_difference_in_changes_between_members_as_percent_of_their_mean_size": 15.2}, "optB88-vdW against rev-vdW-DF2": {"on_each_member's_sign": {"agree": 5, "disagree": 0}, "on_each_pair's_order": {"agree": 9, "disagree": 0, "too_close_to_tell": 1}, "mean_difference": -0.328, "mean_absolute_difference_as_percent_of_the_mean_size": 5.4, "mean_absolute_difference_in_changes_between_members_as_percent_of_their_mean_size": 33.1}, "RPBE against rev-vdW-DF2": {"on_each_member's_sign": {"agree": 5, "disagree": 0}, "on_each_pair's_order": {"agree": 8, "disagree": 2}, "mean_difference": 1.48, "mean_absolute_difference_as_percent_of_the_mean_size": 24.3, "mean_absolute_difference_in_changes_between_members_as_percent_of_their_mean_size": 93.8}}}]}